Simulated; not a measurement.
{"formula": "Ba4TiSb4", "space_group": "P4_2/nmc", "property": "relaxed structure and formation energy", "method": {"name": "r²SCAN+rVV10", "program": "dft", "known_error": "On compounds with a large volume per atom in our tests, it missed measured formation enthalpies by 0.06 eV per atom and volumes by 1.7% on average. Its competing phases and elements may have used one too. Put on one zero, their energies agreed within 0.13 meV per atom in nine of ten, but about one magnetic run in fifty ended in another state."}, "notes": ["A learned potential took the relaxation's first steps, and DFT finished it. No distortion of lower symmetry was looked for, except any that an order of spins or orbitals brings, so the crystal may be unstable against one.", "The values with spin–orbit coupling rest on a further run, with no atom moved. All the others leave it out.", "The hull is built from a list of measured and predicted phases of these elements, in the same method. Most of those were relaxed by a learned potential and then loosely by DFT, which in a few left the potential's cell as it was.", "In our tests the cohesive energies of 22 transition metals missed by 0.4 eV per atom on average, and a compound carries its elements' errors in proportion.", "Without spin–orbit coupling, a narrow gap in r²SCAN+rVV10 of a compound of Sb, Te, Hg or Tl can be too wide as well as too narrow.", "With spin–orbit coupling a gap in r²SCAN+rVV10 is usually too narrow, so it needn't be nearer the real one than the gap without."], "structure": {"origin_choice": 2, "cell": {"a": 9.975, "c": 7.267}, "sites": [["Ba", "8g", 0.25, 0.0228, 0.5653], ["Ti", "2a", 0.75, 0.25, 0.75], ["Sb", "8g", 0.25, 0.5249, 0.0484]], "relaxed_in": "r²SCAN+rVV10", "before_relaxation": {"source": "a calculated one from the Alexandria database", "space_group": "P4_2/nmc", "origin_choice": 2, "cell": {"a": 10.063, "c": 7.343}, "sites": [["Ba", "8g", 0.25, 0.0224, 0.5652], ["Ti", "2a", 0.75, 0.25, 0.75], ["Sb", "8g", 0.25, 0.5254, 0.0486]]}}, "values": {"formation_energy_eV_per_atom": -1.153, "energy_above_hull_meV_per_atom": 17, "cohesive_energy_eV_per_atom": 3.93, "band_gap_eV": 0.83, "gap_is_direct": false, "least_direct_gap_eV": 0.86, "density_g_per_cm3": 4.98, "volume_Å3_per_atom": 40.18, "magnetic_order": "none", "formation_energy_with_spin_orbit_eV_per_atom": -1.156, "band_gap_with_spin_orbit_eV": 0.68, "least_direct_gap_with_spin_orbit_eV": 0.71, "dimensions_of_bonding": 3, "is_polar": false, "nearest_neighbours_Å": {"Ti–Sb": 2.68, "Ba–Sb": 3.54}, "neighbours": {"Ba": "6 Sb at 3.54 to 3.79 Å and 1 Ti at 3.56 Å", "Ti": "4 Sb at 2.68 Å and 4 Ba at 3.56 Å", "Sb": "1 Ti at 2.68 Å and 6 Ba at 3.54 to 3.79 Å"}, "lowest_mixture_of_other_formulas": [{"formula": "Ba5Sb4", "space_group": "Cmce", "share_of_atoms": 0.8, "formation_energy_eV_per_atom": -1.316, "structure_is_from": "the Materials Project"}, {"formula": "Ti10Sb7", "space_group": "P-31m", "share_of_atoms": 0.126, "formation_energy_eV_per_atom": -0.593, "structure_is_by_analogy": true}, {"formula": "TiSb", "space_group": "P6_3/mmc", "share_of_atoms": 0.074, "formation_energy_eV_per_atom": -0.579, "structure_is_from": "the Materials Project"}], "energy_above_that_mixture_meV_per_atom": 17}, "notes_on_the_results": {"notes": ["The formation energy is relative to bcc Ba, ω-Ti (lower in r²SCAN+rVV10 than its usual form) and rhombohedral Sb.", "Another structure of this formula, one built by analogy with a form of Ba₄TiAs₄, in space group P-43n, lies 17 meV per atom below the crystal. That structure has a formation energy of −1.170 eV per atom and 40.1 Å³ per atom, and is listed with 72 atoms in its primitive cell. On its own mesh of k-points, that structure's gap is 1.1 eV in r²SCAN+rVV10.", "The relaxed crystal is itself among the listed phases, one from Alexandria.", "No moments survive from a start with parallel spins.", "The band gap is indirect, from Γ to a point near k = (0, 0, 0.12). At their nearest, the two edges' k-points lie 0.10 Å⁻¹ apart. The least direct gap lies at a point near k = (0, 0, 0.07). Here k is in the reciprocal axes of the conventional cell."]}, "run_times": {"relaxation_and_ground_state": ["The learned potential PET-MAD, first guess at the structure, which DFT may not use (18 atoms): 10 s on 4 vCPUs (Intel Xeon).", "r²SCAN+rVV10 single point, 3 runs (18 atoms): from 18 s (16 k-points) to 44 s (16 k-points, spin-polarised) on 4 vCPUs (AMD EPYC), summing to 99 s.", "r²SCAN+rVV10 relaxation, 2 runs (18 atoms): 11 s (54 k-points, 2 steps) and 15 s (24 k-points, 5 steps) on 16 vCPUs (AMD EPYC).", "r²SCAN+rVV10 single point with band energies, 3 runs (18 atoms, 54 k-points): from 10 s (bands at 9 k-points) to 16 s (bands at 38 k-points) on 16 vCPUs (AMD EPYC), summing to 38 s.", "r²SCAN+rVV10+SOC single point with band energies, 2 runs (18 atoms, 16 k-points): 26 s (bands at 12 k-points) and 35 s (with a search for the band edges over many further k-points) on 16 vCPUs (AMD EPYC).", "Together these used 41 vCPU-minutes."]}}